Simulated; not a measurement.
{"formula": "Ta3W6Mo", "space_group": "P2_1/m", "property": "orbital make-up of the electronic states", "method": {"name": "r²SCAN, with Löwdin's projections of the states", "program": "our DFT code", "known_error": "In our tests on 61 crystals, our DFT code and VASP agreed within 0.05 eV on a centre and 1 point on a share nine times in ten, but another choice of orbitals often changes a share by 10 to 60% of itself, and typically moves a centre by 0.1 eV, or by 0.3 for an early metal's d and 0.7 for a metal's p."}, "notes": ["Our DFT code projects the states on free atoms' orbitals, made orthogonal by Löwdin's method, and our own script averages over energy, so counts and shares are approximate.", "A shell's centre is the mean energy of the middle 80% of its filled states, over all its element's atoms, and its marks are the means around their 10% and 90% points. Its count includes its share of the bonds, so a formally empty shell has one too.", "Energies are from the Fermi level, and states are counted down to −17 eV. A shell may have gaps between its marks, so its centre is a mean and needn't be a level. Weight in a distant band can pull a mark far out, and the centre too.", "Densities of states are of both spins, and are converged to about 5%, except beside narrow peaks and in dips. Those at the Fermi level are averaged over about 0.1 eV, so beside a steep edge they take in its tail.", "The rest of the states lies in shells that aren't named, such as most elements' outer s, or in no orbital, as between the atoms. Most metals' empty p shells aren't projected on, so their neighbours' counts and shares take in part of that weight.", "These states are calculated without spin–orbit coupling, which would split Ta 5d and W 5d."], "structure": {"cell": {"a": 7.845, "b": 4.526, "c": 9.59, "beta": 105.68}, "sites": [["Ta", "2e", 0.0498, 0.25, 0.4001], ["Ta", "2e", 0.2506, 0.25, 1], ["Ta", "2e", 0.8501, 0.25, 0.7999], ["W", "2e", 0.155, 0.25, 0.6989], ["W", "2e", 0.3556, 0.25, 0.3033], ["W", "2e", 0.5473, 0.25, 0.8983], ["W", "2e", 0.6493, 0.25, 0.2003], ["W", "2e", 0.7446, 0.25, 0.4983], ["W", "2e", 0.9477, 0.25, 0.1014], ["Mo", "2e", 0.4502, 0.25, 0.5997]], "relaxed_in": "r²SCAN", "starting_structure": "a calculated one from the Alexandria database"}, "values": {"filled_shells": {"Ta 5d": {"electrons_per_atom": 4.0, "centre_eV": -2.39, "lower_mark_eV": -4.7, "upper_mark_eV": -0.7}, "W 5d": {"electrons_per_atom": 4.9, "centre_eV": -2.49, "lower_mark_eV": -4.6, "upper_mark_eV": -0.8}, "Mo 4d": {"electrons_per_atom": 5.2, "centre_eV": -2.73, "lower_mark_eV": -4.8, "upper_mark_eV": -1.0}}, "states_at_the_fermi_level_per_eV_per_atom": 0.39, "mean_states_per_eV_per_atom_in_ranges_from_the_fermi_level": {"−1.5 to 0 eV": 1.03, "−0.3 to 0 eV": 0.43, "0 to 0.3 eV": 0.37, "0 to 1.5 eV": 0.44}, "shares_at_the_fermi_level_percent": {"W 5d": 50, "Ta 5d": 21, "Mo 4d": 6, "the rest": 23}, "states_at_the_fermi_level_per_eV_per_atom_of_its_element": {"Ta 5d": 0.27, "W 5d": 0.32, "Mo 4d": 0.24}}, "ground_state": {"method": "r²SCAN", "program": "our DFT code", "energy_above_hull_meV_per_atom": 25, "magnetic_order": "none"}, "notes_on_the_results": {"notes": ["Within 1.5 eV of the Fermi level the density of states, per eV and atom and averaged over about 0.1 eV, is highest (1.62) at −1.25 eV. It stays above half of that from −2.93 to −0.48 eV, which reaches beyond those 1.5 eV. Within 1.5 eV of the Fermi level it is lowest (0.34) at +0.50 eV."]}, "run_times": {"this_property": ["Our DFT code, r²SCAN single point with density of states (20 atoms, 160 k-points, 945-point k-mesh for the density of states): 91 s on 16 vCPUs (AMD EPYC)."]}}